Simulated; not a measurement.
{"step": "SiH3CH3* → CH3* + SiH3*", "covered_by": "Me-amd*, 3 in the cell, or 1.9 a nm²", "abbreviations": {"Me-amd": "N,N'-dimethylacetamidinate, C4H9N2"}, "face": "NiSi(111)", "about": "Part of a network of reactions for the thermal atomic layer deposition of NiSi on itself. The slab was cut from the crystal at rev-vdW-DF2's lattice (a = 5.156, b = 3.364, c = 5.600 Å), and is 8.2 Å thick, with its lowest 57% of atoms held and Ni and Si outermost. In rev-vdW-DF2 it had the lowest surface energy, by only 1 to 3%, of 39 endings of 9 low-index faces that aren't polar, each in its smallest cell, at chemical potentials midway between those of the film's equilibria with its two neighbouring solids. In rev-vdW-DF2's tests of this slab with Cl, CO and an adatom, a finer k-mesh than the energies' moved an energy of adsorption by up to 0.01 eV (0.8%), a wider cell (where the site was the same) by 0.009 eV (0.7%), and more held layers by 0.03 eV (2.3%), where the percentages are of those energies' mean size.", "method": "Plane-wave PAW DFT in our DFT code. rev-vdW-DF2 made the structures and vibrations, from starts that learned potentials proposed, and r²SCAN+rVV10, optB88-vdW and RPBE are single points on those structures. optB88-vdW is close kin to rev-vdW-DF2, so their agreement shows little. RPBE has no dispersion, so it binds large fragments too weakly, to the slab and to each other. A star marks what is adsorbed. Energies are electronic, with no zero-point energy unless they say so. PET-MAD ran with D3 dispersion. The slab is Ni56Si64, with its lowest 68 atoms held, in a cell of 1.54 nm² by 25 Å, with a dipole correction. Its k-mesh is 2×2 shifted for structures and 3×3 shifted for energies, which are extrapolated from a Gaussian smearing of 0.2 eV. Each energy had a search for lower electronic states. rev-vdW-DF2's also tested for a magnet, and the other methods have spin only where it found one. In a bond or a structure the slab's atoms are marked (s) and the layer's (l), and z is from the slab's highest atom under the layer alone. Atoms count as bonded within 1.22 times the sum of their covalent radii plus 0.1 Å, and hollows of different stacking aren't told apart. Wavenumbers are with the slab held still, so by the reduced mass the stretch of a bond to one of its atoms is too low, by up to about half where that atom is much the lighter. The layer is held still too, so the stretch of a heavy atom's bond to one of its light atoms can be several times too low. The layer's copies are spectators, and whatever the equation names is added to them. Every structure has that same count, which stay whole on the slab but are arranged anew, and its energy is taken against the layer alone, as its own search arranged it, which needn't be the lowest way. What is added can squeeze the spectators into the rest of a small cell, which can cost more than on a wide face at this coverage. Only a metal atom that is added, bare or in a complex, may bond to spectators, and not if one of its ligands is their like. Any other bond to one counts as another species, and so as another step. Whether such a layer would form, or last at a process's temperature, isn't tested here. Each reactant and product is at its lowest found, in a cell of its own with the whole layer. But SiH3CH3* was sought by landing the free molecule, so a lower form may lie behind a barrier. A path may pass through such a form, and the values still count from the given one.", "the_layer_alone_in_rev-vdW-DF2": {"copies_by_their_bonds": {"C to 1 Si; N to 1 Si (×2)": 2, "N to 1 Si (×2)": 1}}, "search": "The learned potential PET-MAD began 18 scans and 40 guesses with the bonds half made, tried tops in 112 further arrangements of the spectators, and refined the lowest. DFT tried 3 of its lowest paths, and a lower one may exist. Moves between sites, of the spectators too, are taken to be faster than the step.", "known_errors": ["Against 15 barriers of small molecules on Ru, Rh, Ir and NiAl, derived from measurements (three are those of functionals that match molecular beams, one of them RPBE), the mean absolute error was 0.41 eV (46% of the mean size) in rev-vdW-DF2, 0.50 (55%) in r²SCAN+rVV10, 0.35 (39%) in optB88-vdW and 0.16 (18%) in RPBE. On average rev-vdW-DF2 put the 7 from the gas 0.56 eV (77%) too low, the 5 splittings on the surface 0.29 eV (31%) too low and the 3 recombinations 0.28 eV (22%) too high. In rev-vdW-DF2, 29 differences between them of over 0.2 eV (0.87 on average) were 58% off, and 86% had the right sign. So rev-vdW-DF2 missed our pass mark (0.2 eV and 25%, with differences under 50% off and 85% right in sign). RPBE met it. Trends between faces are barely tested. No measured case had a halogen, a precursor or a large ligand, or was on Mo or a silicide.", "That check is of clean faces. Among spectators only two values were checked, water's binding among O on Ru and CO's barrier to burning among O on Rh (with 0.44 of a layer, against the measured 0.5), and the mean absolute error was 0.18 eV (20% of the mean size) in rev-vdW-DF2, 0.33 (37%) in r²SCAN+rVV10, 0.18 (21%) in optB88-vdW and 0.27 (30%) in RPBE. These are too few for a pass.", "A lower arrangement may exist. A fragment that is no step's reactant has seldom had such a start.", "Of 161 random states and tops on covered faces, a search twice as long from another seed found one lower by over 0.1 eV for 29 (18%), by 1.12 eV at most, and only a higher one for 25. It found one for 1 of the 2 that had none.", "In 14 random cases with no spin in the narrower cells, VASP's r²SCAN+rVV10 gave the saddles' heights over their two ends within 0.008 eV of this program's on average (1.0% of their mean size), and 0.04 eV at worst."], "outcome": "On the lowest proposed path DFT couldn't converge this step's saddle, so the barrier is only an estimate, which may be too high or too low. The top is no stationary point: DFT relaxed it with its reacting coordinates held where PET-MAD's path was highest, and with springs on any other bond within the adsorbate that was about to part. ", "top_above_the_reactants_eV": {"clean": {"r²SCAN+rVV10": 1.28, "optB88-vdW": 1.41, "RPBE": 1.51}}, "top_above_the_free_molecule_eV": {"clean": {"r²SCAN+rVV10": 0.86, "optB88-vdW": 0.99, "RPBE": 1.66}}, "top_above_the_products_eV": {"clean": {"r²SCAN+rVV10": 2.67, "optB88-vdW": 2.61, "RPBE": 2.65}}, "reaction_energy_eV": {"covered": {"rev-vdW-DF2": -0.7, "r²SCAN+rVV10": -0.61, "optB88-vdW": -0.61, "RPBE": -1.67, "range": "1.06 eV, 118% of their mean size (0.09 eV without RPBE)", "signs": "agree"}, "clean": {"rev-vdW-DF2": -1.2, "r²SCAN+rVV10": -1.39, "optB88-vdW": -1.2, "RPBE": -1.14}}, "in_rev-vdW-DF2": {"apart": {"SiH3CH3*": "it lies clear of the slab", "CH3*": "C to 1 Si", "SiH3*": "Si to 1 Si"}, "at_the_top": {"bonds_to_the_slab_Å": {"C1–Si(s)": [2.17], "Si5–Ni(s)": [2.2], "Si5–Si(s)": [2.5], "H7–Ni(s)": [1.63]}, "own_bonds_Å": {"C1–H2": 1.1, "C1–H3": 1.1, "C1–H4": 1.1, "C1–Si5": 2.19, "Si5–H6": 1.5, "Si5–H7": 1.74, "Si5–H8": 1.5}, "bader_charge_e": -0.39, "bader_charges_e": {"C1": -0.73, "H2": 0.03, "H3": 0.01, "H4": 0.08, "Si5": 1.97, "H6": -0.66, "H7": -0.41, "H8": -0.67}, "work_function_eV": {"the_layer_alone": 3.22, "with_it": 2.4}, "wavenumbers_cm-1": "312i 73 103 162 165 298 366 468 494 565 664 718 765 892 907 1173 1361 1362 1375 2081 2087 2888 2956 3021", "to_the_nearest_spectators_Å": ["H4–H(l) 2.16", "H8–H(l) 2.58", "H7–C(l) 3.05"], "structure_Å": "C1 0.00 0.00 1.97; H2 -1.04 0.19 2.28; H3 0.67 -0.11 2.83; H4 0.30 0.94 1.46; Si5 -0.34 -2.16 1.99; H6 -1.41 -2.01 3.03; H7 -0.62 -3.77 1.38; H8 0.93 -2.48 2.72; Si(s) 0.43 -0.84 0.02; Ni(s) -0.72 -2.94 -0.03; H(l) 1.43 2.77 1.65; H(l) 3.47 -2.59 3.17; C(l) -0.25 -6.68 2.21"}}, "notes": ["Some of the clean face's values are from a cell of another width.", "The two faces' tops are bound in unlike ways, so their difference includes a change of path.", "In RPBE the reactant lies above the free molecule at this structure, so barriers and rates from that state mean little there."], "run_times": ["a search for a fragment's layers with the learned potential PET-MAD (240 atoms): 5,788 s on 16 vCPUs (AMD EPYC).", "anneals by molecular dynamics, and relaxations with a learned potential, and not DFT (165 atoms): 123 s on one shared H100.", "relaxations with a learned potential, and not DFT (165 atoms): 2 s on one shared H100.", "rev-vdW-DF2 relaxation of a slab in our DFT code, 5 runs (165 atoms): 231 to 702 s each on 16 vCPUs (AMD EPYC, Intel Xeon).", "rev-vdW-DF2 single point on a slab in our DFT code, with a search for lower electronic states, 4 runs (165 to 173 atoms): 68 to 1,877 s each on 16 vCPUs (AMD EPYC, Intel Xeon).", "a search for a fragment's poses with the learned potential PET-MAD (128 atoms): 429 s on 16 vCPUs (Intel Xeon).", "a search for a step's saddles with the learned potential PET-MAD, 2 runs (128 to 173 atoms): 4,521 to 5,174 s each on 16 vCPUs (AMD EPYC, Intel Xeon).", "a search for a fragment's poses among spectators with the learned potential PET-MAD (173 atoms): 1,160 s on 16 vCPUs (Intel Xeon).", "rev-vdW-DF2 search for a saddle and its ends in our DFT code, with the learned potential PET-MAD choosing the steps (173 atoms): 7,747 s on 16 vCPUs (AMD EPYC).", "r²SCAN+rVV10 single point on a slab in our DFT code, with a search for lower electronic states, 2 runs (165 to 173 atoms): 362 to 868 s each on 16 vCPUs (Intel Xeon).", "optB88-vdW single point on a slab in our DFT code, with a search for lower electronic states, 2 runs (165 to 173 atoms): 99 to 176 s each on 16 vCPUs (AMD EPYC, Intel Xeon).", "RPBE single point on a slab in our DFT code, with a search for lower electronic states, 2 runs (165 to 173 atoms): 69 to 217 s each on 16 vCPUs (AMD EPYC, Intel Xeon).", "rev-vdW-DF2 force constants of an adsorbate by finite differences in our DFT code, 2 runs (173 atoms): 812 to 1,973 s each on 16 vCPUs (AMD EPYC, Intel Xeon)."]}